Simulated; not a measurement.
{"formula": "Ba2YCu3O7", "space_group": "Pmmm", "property": "the elastic constants, and the bulk, shear and Young's moduli, in a hybrid", "method": {"name": "small strains in a hybrid, starting from the crystal as relaxed in r²SCAN0", "program": "dft", "run_in": "r²SCAN0", "as_run": ["There are no reliable elastic constants in r²SCAN0. The change in r²SCAN's energies between the two k-meshes doesn't fit a stress that is linear in the strain, so it can't correct for the coarse k-mesh."], "in_general": "The crystal is strained slightly along each independent direction, in the hybrid that relaxed it and its own magnetic order. Each cell's atoms are relaxed on a coarse k-mesh, and r²SCAN's change of stress on a fine one corrects for that, except in a magnetic or correlated insulator, or where a strain nearly closes r²SCAN's gap. The moduli are Hill's means at 0 K. The DFT code relaxes the crystal and each strained cell's atoms, and gives the stresses. Our own scripts combine them and fit the constants.", "caveats": ["Those differ slightly, which adds to the error of any difference between the runs, and can by itself fail a check."]}, "caution": "Some of these results are doubtful; see the notes after them.", "values": {"bulk_modulus_in_GPa": null, "shear_modulus_in_GPa": null, "Young's_modulus_in_GPa": null}, "structure": {"cell": {"a": 3.831, "b": 3.835, "c": 11.649}, "sites": [["Ba", "2q", 0, 0, 0.3123], ["Y", "1a", 0, 0, 0], ["Cu", "1h", 0.5, 0.5, 0.5], ["Cu", "2t", 0.5, 0.5, 0.1409], ["O", "1d", 0.5, 0, 0.5], ["O", "2r", 0, 0.5, 0.1224], ["O", "2s", 0.5, 0, 0.1216], ["O", "2t", 0.5, 0.5, 0.3452]], "relaxed_in": "r²SCAN0", "starting_structure": "a measured one from the Crystallography Open Database"}, "notes_on_the_results": {"notes": ["There are no reliable elastic constants in r²SCAN0. The change in r²SCAN's energies between the two k-meshes doesn't fit a stress that is linear in the strain, so it can't correct for the coarse k-mesh.", "A linear fit to the stresses all the same gives, in GPa, C₁₁ = 241, C₁₂ = 138, C₁₃ = 57.0, C₂₂ = 291, C₂₃ = 61.1, C₃₃ = 164, C₄₄ = 61.2, C₅₅ = 43.1, C₆₆ = 114 (atoms relaxed under strains of about 2%, x along a and y in the plane of a and b). Hill's mean of those gives a bulk modulus of 126 GPa and a shear modulus of 68.6 GPa. These numbers may be far off, and don't count as results."]}, "run_times": {"this_calculation": ["r²SCAN relaxation in a fixed cell for the elastic constants, 14 runs (26 atoms, 10×10×10 k-mesh, spin-polarised): from 17 min to 80 min (both of those: 7 steps) on 16 vCPUs, summing to 7.8 h.", "r²SCAN0 relaxation in a fixed cell for the elastic constants, 7 runs (26 atoms, 9 k-points, spin-polarised): from 10 min (7 steps) to 28 min (16 steps) on 16 vCPUs (AMD EPYC), summing to 1.8 h.", "r²SCAN single point for the elastic constants, 26 runs (26 atoms, spin-polarised): from 21 s (9 k-points) to 76 s (25 k-points) on 4 vCPUs (AMD EPYC), summing to 18 min.", "r²SCAN single point for the elastic constants, 14 runs (26 atoms, 10×10×10 k-mesh, spin-polarised): 1.8 to 11 min each on 16 vCPUs, summing to 79 min.", "r²SCAN0 single point for the elastic constants, 6 runs (26 atoms, 25 k-points, spin-polarised): 4.8 to 30 min each on 16 vCPUs, summing to 74 min.", "Together these used 196 vCPU-hours."]}}